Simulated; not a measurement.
{"formula": "SrBi2Nb2O9", "space_group": "Cmc2_1", "property": "point defect", "of": {"defect": "Ho on Bi's site"}, "method": {"name": "r²SCAN supercell at one k-point, searched from several starting structures in PBEsol, corrected for its size, and set against HSE06's band edges, with the 4f electrons of Ho held in the core, as many as Ho³⁺ has", "program": "VASP 6.6.1, with our DFT code for the band edges and the permittivity, and pydefect 0.10.1 for the correction", "known_error": "This sort of defect wasn't checked systematically, but donors' levels deeper than 0.1 eV were 0.4 eV from measured ones on average, and anion vacancies' 0.6 eV; any level at which the 4f shell of Ho gains or loses an electron is missing, and so is any charge that needs one; formation energies were 0.5 eV off for Schottky and Frenkel pairs, nearly all in halides, and a like calculation of neutral oxygen vacancies was 0.8 eV off."}, "notes": ["Charges from +4 to −2 were calculated, in a supercell of 112 atoms whose images lie 11.2 Å apart. There, at one mean-value k-point, away from Γ, VASP relaxed 23 defect structures with PBEsol, and then, with r²SCAN, the best at each charge that the defect held. A relaxation stops, often at its first step in the second functional, once it is predicted to gain under 4 meV more in the first or 8 meV in the second, and that gain is counted. One that runs out of steps may have up to 50 meV left. The size correction (after Kumagai and Oba) uses a static permittivity of 49 to 185 by axis.", "An electron that might trap itself beside it wasn't sought. Only the nearest neighbours are listed, so longer bonds may be left out."], "caution": "Some of these results are doubtful; see the notes after them.", "values": {"stable_charges": null, "transition_levels": null, "formation_energy_with_fermi_level_at_valence_band_top_eV": null, "formation_energy_with_fermi_level_in_mid_gap_eV": null}, "structure": {"cell": {"a": 24.981, "b": 5.573, "c": 5.591}, "sites": [["Sr", "4a", 0, 0.25, 0], ["Bi", "8b", 0.1998, 0.2188, 0.078], ["Nb", "8b", 0.0835, 0.2504, 0.4966], ["O", "4a", 0, 0.297, 0.4636], ["O", "8b", 0.0675, 0.0188, 0.7378], ["O", "8b", 0.0847, 0.4754, 0.1987], ["O", "8b", 0.1567, 0.1833, 0.4613], ["O", "8b", 0.2501, 0.479, 0.2829]], "relaxed_in": "r²SCAN", "starting_structure": "a calculated one from the Materials Project"}, "ground_state": {"method": "r²SCAN", "program": "our DFT code", "energy_above_hull_meV_per_atom": 0, "magnetic_order": "none"}, "notes_on_the_results": {"notes": ["The band edges are HSE06's, by our DFT code, 3.6 eV apart. Aligned by the mean electrostatic potential, HSE06's valence-band top lies 0.58 eV below r²SCAN's, and its conduction-band bottom 0.26 eV above r²SCAN's, whose gap is 2.80 eV with the supercell's settings. These values leave out spin–orbit coupling, which widens the ground state's gap by 0.02 eV. Unless it is said below, a deep level stays put while those edges move, so its depth changes by that edge's shift.", "The defect's levels aren't settled, since at a charge of +3 a run didn't finish or didn't settle.", "The study goes on without counting those runs of the defect, so none of the numbers below is settled. As the Fermi level rises through the gap, the defect's charge goes from +3 to 0, then −1. (+3/0) lies 0.77 eV above the valence-band top and 2.87 eV below the conduction-band bottom. It takes more than one electron at once (negative U), and there the charge +2 lies 0.23 eV higher and +1 lies 0.29 eV higher with its hole self-trapped (and its self-interaction taken out). (0/−1) lies 3.39 eV above the valence-band top and 0.24 eV below the conduction-band bottom. At a charge of −1 the electron has a wide orbital made of the band's own states, so that electron's energy is counted from the conduction-band bottom, and moves with it from r²SCAN to HSE06.", "At a charge of 0, it has 6 O at 2.18 to 2.46 Å, where Bi had 5 O at 2.16 to 2.57 Å. At a charge of −1, with one unpaired electron and 88% of the atoms' spin on eight Nb, it has 6 O at 2.18 to 2.46 Å, where Bi had 5 O at 2.16 to 2.57 Å. At a charge of +3, with one unpaired electron and 80% of the atoms' spin on two O, it has 7 O at 2.23 to 2.58 Å, where Bi had 6 O at 2.16 to 2.67 Å, and lies 0.6 Å off the site, and one O atom has moved 1.5 Å off its site, and two O have formed a bond of 1.38 Å.", "Formation energy, not settled: 0.83 eV with the Fermi level in mid-gap (−1.49 eV at the valence-band top and 0.58 eV at the conduction-band bottom), under the conditions of growth that favour the defect most, with chemical potentials, counted from the elements at 0 K, of −8.41 eV for Ho and −1.56 eV for Bi, in equilibrium with solid Bi₂O₃ from the Materials Project, solid HoNbO₄ from the Materials Project and solid Sr₅Nb₄O₁₅ from the Materials Project. Where the energy is below zero, the defect would form until it had moved the Fermi level.", "At a charge of +3 the defect can capture an electron from the conduction-band bottom, which frees 2.64 eV. Its luminescence isn't settled, since its levels aren't, so these numbers are only for information. The atoms then move, by 5.6 amu^½ Å in mass-weighted distance, and give 1.11 eV to phonons, so the emission peaks at 1.52 eV. Of that relaxation, 0.29 eV is the correction for the cell's size, mostly for the ions' polarisation beyond it. The motion and its forces are only those within the cell. By the forces that set off that motion, the phonons' mean energy is 62 meV, and so the Huang–Rhys factor is 18. That makes the band 0.62 eV wide at half its height in the cold, and 0.68 eV at 300 K. The two states' parabolas cross 0.52 eV up, which is the classical barrier to capture without light. Any error in HSE06's gap passes into these energies. This capture is at the level (+3/+2), 1.00 eV above the valence-band top and 2.64 eV below the conduction-band bottom. That isn't among the levels above, since the state at a charge of +2 misses being stable by 0.23 eV where it comes nearest. In that state, it has 6 O at 2.17 to 2.45 Å, where Bi had 5 O at 2.16 to 2.57 Å, and lies 0.4 Å off the site, and one O atom has moved 1.2 Å off its site, and two O have formed a bond of 1.51 Å.", "At a charge of +3 at least one starting structure didn't settle, or rearranged the whole cell, and is left out. The 4f electrons of Ho are held in the core, so any band edge, level or trapping that they would bring is left out.", "These further numbers aren't settled. A state at a charge of +4 isn't counted, since this method can't put a further, loosely held hole on the same footing as the trapped first one. A state at a charge of −2 isn't counted, since a carrier is too loosely held for this method to be trusted on its energy. If they are counted, then by r²SCAN's own states, at +4, +3, +2, +1, 0, −1 and −2, without the trapped one, (+4/+3) lies 0.15 eV above the valence-band top, and (−1/−2) lies 0.06 eV below the conduction-band bottom. A carrier in a wide orbital is counted from its band edge there, and moves with it from r²SCAN to HSE06. The energy of so spread an electron depends on the cell. At its one k-point, the perfect crystal's lowest empty level lies 0.12 eV above the conduction-band bottom.", "The remaining notes are on the crystal's structure and ground state.", "Without spin–orbit coupling, a wide gap in r²SCAN of an oxide of Bi is typically within about 10% of the measured edge of absorption."]}, "run_times": {"this_property": ["Our DFT code, r²SCAN single point (28 atoms, 36 k-points): 16 s on 4 vCPUs (Intel Xeon 6975P-C).", "Our DFT code, HSE06 single point (28 atoms, 36 k-points): 2.2 min on 16 vCPUs (AMD EPYC).", "Our DFT code, HSE06 single point with band energies (28 atoms, 36 k-points, bands at 1 k-point): 3.3 min on 16 vCPUs (AMD EPYC).", "Our DFT code, r²SCAN single point with band energies (28 atoms, 72 k-points, bands at 4 k-points): 15 s on 16 vCPUs (AMD EPYC).", "Our DFT code, r²SCAN DFPT Γ-point phonons, permittivity and Born charges with their ground state (28 atoms, 48 k-points, further k-points of its own for the field's response): 3.0 min on 16 vCPUs (AMD EPYC).", "pydefect, finite-size charge corrections, 33 runs: 2 to 10 s each on 4 vCPUs (AMD EPYC), summing to 1.8 min.", "Its runs, timed or not, include those on the perfect crystal, and any on an element, but not those behind its hull of competing phases."]}}